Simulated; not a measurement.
{"material": "amorphous SiO₂/largely crystalline HfO₂ with an oxide layer of 75% P and 25% Y", "family": "dipole layers between amorphous silica and largely crystalline hafnia", "design": {"dopant": "P", "codopant": "Y", "share": 25}, "added_cations_1e14_per_cm2": {"P": 5.44, "Y": 1.81}, "method": "Learned potentials made this structure. NEP89 quenched the two films, and PET-MAD relaxed them, and then, with every mass set to 25 u, melted the middle of the stack at 5000 K, held it at 3200 K for 4.5 ps, cooled it to 1400 K in 9 ps and then to 100 K, and relaxed it. r²SCAN at 500 eV (PAW, Γ point, dipole correction) then relaxed it for up to 12 steps, towards 0.12 eV/Å. Atoms tagged 0 stayed where the potentials put them, and those tagged 2 moved as one body. The undoped stacks' and crystalline oxides' values were calculated beforehand in the DFT code, with the same PAW files. A threshold shift is the vacuum step of a blank, which is the same stack with a layer of HfO₂, less this stack's. Each film's order is measured by the strongest Bragg peak of its outermost 12 cations, which is 1 in a perfect crystal. With only that many atoms, even a glass has a sizeable peak by chance. They are mostly atoms that are held during the melt, so either film can be less ordered nearer the layer. A cell counts only if a chain of bonds to oxygen joins the silica to the hafnia. By our own rule, a bond is within 1.25 times the sum of two covalent radii, or 3.1 Å for Ag, Cd, Hg, Tl, Pb, Bi and Po. This test wasn't applied to the blank's cells, or to those of the check against measurements. In trials with P alone, no chain of bonds joined the silica to the hafnia in 3 of 16 cells. The shift of such a cell is that of two separate faces with the oxide between them, and not of a bonded gate stack.", "check_against_measurements": "This method missed its check: for six elements, differences between mean shifts were 0.32 V off, where 0.25 was allowed and predicting no change gives 0.44. That supports a large change's direction, and not its size. The other quantities are unchecked. No measured shift was compared for P. Measured with Y alone, in other stacks: −0.14 V for 0.1 nm of its oxide, and −0.22 V for 0.7 nm (Zheng et al., IEEE Transactions on Electron Devices, 2022).", "limits": "There is no silicon channel, gate metal or fixed charge, and the layer was put at the interface by hand. The potentials have no explicit long-range electrostatics. PET-MAD's energies favour large dipoles more than r²SCAN's do, so it probably exaggerates differences between layers. The slab's free faces can set its gap. The melt's height is fixed by an assumed volume for each oxide, which the added thickness mostly repeats.", "zero_of_the_shifts": "The blank only adds HfO₂ to HfO₂, which should shift nothing, yet its vacuum step lies 0.26 ± 0.05 V from that of the stack with no layer, for an unknown cause. So the zero of these shifts is unsure by about that much, and those from the blank were mostly more negative than the measured ones.", "threshold_shift_of_all_cells_V": {"mean": -0.42, "standard_error": 0.111, "cells": 114, "mean_from_the_stack_with_no_layer": -0.139}, "r2SCAN": {"vacuum_step_hafnia_less_silica_eV": -0.124, "slab_gap_eV": 4.001, "highest_filled_state_shares": {"Si": 0.0, "O": 0.95, "Hf": 0.04, "P": 0.0, "Y": 0.0}, "lowest_empty_state_shares": {"Si": 0.0, "O": 0.43, "Hf": 0.57, "P": 0.0, "Y": 0.0}, "threshold_shift_V": -2.018, "largest_force_left_eV_per_angstrom": 0.092, "dopants": {"P": {"effective_coordination_number": 3.96, "oxygen_bond_angstrom": 1.536, "share_of_its_oxygens_on_Si": 0.25, "share_of_its_oxygens_on_Hf": 0.54}, "Y": {"effective_coordination_number": 4.34, "oxygen_bond_angstrom": 2.182, "share_of_its_oxygens_on_Si": 0.44, "share_of_its_oxygens_on_Hf": 0.11}}, "strongest_Bragg_peak_of_the_outermost": {"Hf": 1.0, "Si": 0.72}, "fewest_bonds_to_cut_to_part_the_films": 6, "Si_O_Si_bridges": 43, "oxygens_on_one_Si": 10, "O_O_bonds": 0}, "structure_from_the_learned_potentials": {"cell_angstrom": [10.5, 10.5, 30.0], "elements": "Si Si O O O Si O Si Si O O Si O O Si O O O O O O Si O O Si Si Si Si O O O Si O O O O Si O Si O O O O O Si O O O Si O O Si O Si O O Si O O O Si O Si O O O O O Si O Si O Hf O Hf O O O O O O O O O Hf Hf Hf Hf O O O O O O O Hf Hf Hf O O O O O Hf Hf O O O O Hf O Hf O O O Hf O Hf Hf O Hf O O Hf O O O O Hf Hf Hf O Hf O O O O O Hf O Hf O O O O P O P O O O O O O O O O O P O P O Y O P O O P Y O", "tags": "11010011101110000100101101000010011000100000001101111100010111110011101111111111112121212122211211222122222122221212212212121221212111212111122211111111111111111111111111", "positions_angstrom": [[8.358, 2.607, 14.074], [5.751, 7.54, 9.431], [6.332, 1.3, 5.119], [6.816, 6.209, 13.276], [5.314, 8.679, 8.326], [4.929, 1.329, 5.972], [0.896, 4.015, 11.381], [7.794, 3.423, 10.368], [1.456, 0.431, 11.964], [9.841, 3.925, 6.846], [7.725, 1.536, 13.081], [3.935, 4.7, 13.657], [1.368, 1.758, 15.957], [1.359, 10.039, 5.365], [8.41, 9.022, 7.313], [3.289, 8.158, 5.546], [5.456, 6.79, 6.342], [9.212, 2.983, 10.941], [3.045, 9.826, 7.558], [9.927, 9.384, 6.884], [4.546, 6.585, 9.943], [8.284, 3.799, 7.307], [5.592, 0.394, 12.115], [8.032, 10.31, 11.232], [10.483, 0.13, 6.01], [0.006, 8.118, 12.059], [7.74, 1.018, 5.893], [6.879, 6.454, 7.036], [4.402, 2.863, 6.052], [0.426, 1.409, 6.88], [0.64, 1.344, 10.932], [3.821, 6.833, 6.325], [3.861, 0.31, 5.282], [1.246, 0.778, 13.496], [9.933, 2.474, 14.223], [8.003, 7.577, 6.708], [0.567, 2.962, 7.272], [3.082, 6.84, 7.803], [0.252, 2.837, 10.474], [7.867, 2.301, 6.88], [8.279, 9.181, 8.905], [9.19, 0.723, 5.139], [6.716, 6.516, 8.656], [3.444, 5.372, 5.698], [4.472, 10.071, 8.332], [1.948, 3.514, 6.698], [0.667, 2.497, 19.105], [4.352, 10.364, 9.885], [2.856, 9.693, 5.928], [7.954, 4.062, 13.445], [6.837, 2.15, 10.627], [3.46, 5.831, 8.991], [6.611, 8.179, 10.646], [0.46, 1.33, 14.78], [8.104, 3.951, 8.899], [0.556, 2.949, 8.89], [3.469, 4.04, 6.648], [9.731, 8.446, 13.486], [7.447, 10.14, 6.675], [3.482, 3.658, 14.722], [7.029, 0.967, 11.754], [3.005, 0.748, 11.757], [1.708, 5.395, 11.458], [1.04, 9.341, 11.771], [3.98, 4.497, 8.153], [5.157, 0.792, 7.506], [0.91, 6.73, 12.076], [5.604, 4.668, 18.547], [4.246, 10.251, 11.499], [7.414, 4.981, 6.612], [8.059, 8.902, 10.462], [9.305, 8.001, 10.997], [7.282, 6.549, 20.82], [7.297, 5.328, 16.305], [7.654, 1.844, 20.68], [6.489, 0.4, 15.287], [4.148, 9.734, 19.852], [5.423, 4.16, 12.977], [7.878, 8.912, 18.456], [7.652, 2.932, 19.107], [9.057, 0.203, 20.516], [8.325, 5.911, 19.276], [2.398, 9.602, 24.873], [5.749, 2.679, 21.282], [2.396, 2.918, 23.347], [0.35, 1.258, 20.61], [5.896, 8.167, 23.353], [6.068, 6.4, 15.31], [4.146, 6.763, 22.867], [3.554, 0.522, 17.236], [9.398, 9.598, 24.878], [7.646, 9.285, 23.06], [2.396, 1.542, 24.82], [9.209, 7.829, 21.199], [3.891, 9.22, 15.459], [4.148, 0.252, 24.445], [2.22, 9.145, 19.611], [9.555, 8.886, 19.577], [2.397, 6.792, 24.822], [0.647, 9.285, 23.057], [0.65, 6.764, 22.866], [2.351, 7.939, 21.23], [0.646, 4.035, 23.054], [5.897, 2.918, 23.347], [7.648, 0.251, 24.446], [2.394, 4.35, 24.874], [7.645, 6.765, 22.867], [3.744, 2.606, 19.652], [4.146, 1.514, 22.863], [7.647, 5.502, 24.446], [0.649, 1.513, 22.862], [9.397, 2.918, 23.347], [9.226, 8.427, 15.974], [5.898, 4.346, 24.876], [6.215, 8.221, 21.196], [4.146, 5.502, 24.448], [7.648, 1.514, 22.863], [7.958, 4.507, 18.013], [0.648, 5.501, 24.445], [9.397, 6.788, 24.82], [1.224, 6.255, 20.85], [4.147, 4.036, 23.059], [2.534, 4.82, 21.259], [9.397, 8.168, 23.351], [7.145, 4.707, 11.213], [4.15, 9.288, 23.056], [9.397, 1.538, 24.816], [0.557, 10.203, 19.182], [2.398, 8.168, 23.35], [4.331, 4.359, 20.507], [0.648, 0.252, 24.443], [5.927, 5.285, 21.227], [4.285, 1.106, 20.742], [6.253, 0.45, 20.21], [5.896, 9.596, 24.881], [5.52, 2.385, 16.675], [9.398, 4.348, 24.874], [0.712, 7.669, 19.354], [7.411, 9.439, 16.485], [9.456, 2.663, 21.286], [5.985, 9.144, 19.453], [5.898, 1.536, 24.814], [7.648, 4.036, 23.057], [5.894, 6.787, 24.822], [4.249, 6.194, 14.258], [3.911, 9.597, 16.933], [1.137, 8.478, 15.012], [6.81, 4.823, 12.727], [2.957, 5.122, 12.425], [6.597, 8.194, 15.244], [5.426, 9.356, 17.412], [1.903, 4.114, 17.678], [3.006, 8.658, 17.754], [2.265, 0.516, 20.878], [5.928, 7.088, 18.936], [3.926, 8.84, 12.168], [4.694, 6.373, 16.874], [7.705, 2.587, 15.554], [0.618, 3.906, 18.449], [9.98, 10.479, 15.064], [10.204, 8.924, 14.93], [7.528, 0.865, 17.355], [3.074, 8.064, 13.924], [9.873, 4.016, 17.542], [4.945, 6.049, 18.339], [3.701, 5.976, 19.234], [0.423, 4.929, 19.579], [6.702, 1.578, 16.263], [3.204, 2.642, 16.674], [2.17, 5.647, 9.933]]}, "structure_after_r2SCAN": {"cell_angstrom": [10.5, 10.5, 30.0], "elements": "Si Si O O O Si O Si Si O O Si O O Si O O O O O O Si O O Si Si Si Si O O O Si O O O O Si O Si O O O O O Si O O O Si O O Si O Si O O Si O O O Si O Si O O O O O Si O Si O Hf O Hf O O O O O O O O O Hf Hf Hf Hf O O O O O O O Hf Hf Hf O O O O O Hf Hf O O O O Hf O Hf O O O Hf O Hf Hf O Hf O O Hf O O O O Hf Hf Hf O Hf O O O O O Hf O Hf O O O O P O P O O O O O O O O O O P O P O Y O P O O P Y O", "tags": "11010011101110000100101101000010011000100000001101111100010111110011101111111111112121212122211211222122222122221212212212121221212111212111122211111111111111111111111111", "positions_angstrom": [[8.39, 2.624, 14.037], [5.747, 7.543, 9.428], [6.332, 1.3, 5.119], [6.889, 6.27, 13.418], [5.314, 8.679, 8.326], [4.929, 1.329, 5.972], [1.171, 3.94, 11.4], [7.846, 3.604, 10.426], [1.374, 0.475, 11.904], [9.841, 3.925, 6.846], [7.744, 1.518, 13.092], [3.958, 4.836, 13.686], [1.324, 1.761, 15.915], [1.359, 10.039, 5.365], [8.41, 9.022, 7.313], [3.289, 8.158, 5.546], [5.456, 6.79, 6.342], [9.31, 3.348, 10.991], [3.045, 9.826, 7.558], [9.927, 9.384, 6.884], [4.548, 6.584, 9.94], [8.284, 3.799, 7.307], [5.461, 0.657, 12.116], [7.861, 10.395, 11.152], [10.483, 0.13, 6.01], [-0.066, 8.12, 12.11], [7.74, 1.018, 5.893], [6.879, 6.454, 7.036], [4.402, 2.863, 6.052], [0.426, 1.409, 6.88], [0.414, 1.372, 10.97], [3.821, 6.833, 6.325], [3.861, 0.31, 5.282], [1.444, 0.967, 13.417], [9.984, 2.567, 14.081], [8.003, 7.577, 6.708], [0.567, 2.962, 7.272], [3.082, 6.84, 7.803], [0.286, 2.91, 10.501], [7.867, 2.301, 6.88], [8.279, 9.181, 8.905], [9.19, 0.723, 5.139], [6.716, 6.516, 8.656], [3.444, 5.372, 5.698], [4.472, 10.071, 8.332], [1.948, 3.514, 6.698], [0.904, 2.698, 19.46], [4.48, 10.34, 9.89], [2.856, 9.693, 5.928], [7.881, 4.052, 13.426], [6.908, 2.33, 10.707], [3.46, 5.834, 8.996], [6.571, 8.184, 10.653], [0.505, 1.414, 14.644], [8.104, 3.951, 8.899], [0.556, 2.949, 8.89], [3.469, 4.04, 6.648], [9.749, 8.314, 13.604], [7.447, 10.14, 6.675], [3.408, 3.668, 14.557], [6.961, 1.082, 11.767], [2.857, 0.773, 11.407], [1.731, 5.454, 11.488], [0.906, 9.396, 11.842], [3.98, 4.497, 8.153], [5.157, 0.792, 7.506], [0.762, 6.708, 11.969], [6.046, 4.724, 18.793], [4.19, 10.37, 11.488], [7.414, 4.981, 6.612], [7.988, 8.957, 10.468], [9.202, 8.087, 11.083], [7.505, 6.653, 21.139], [7.568, 5.289, 16.512], [7.851, 1.979, 21.013], [6.608, 0.332, 15.369], [4.328, 9.947, 20.09], [5.391, 4.326, 12.893], [8.058, 9.128, 18.733], [7.993, 2.914, 19.345], [9.276, 0.348, 20.923], [8.594, 5.886, 19.674], [2.601, 9.728, 25.209], [5.996, 2.806, 21.621], [2.598, 3.044, 23.683], [0.565, 1.443, 20.942], [6.098, 8.293, 23.689], [6.272, 6.324, 15.573], [4.349, 6.89, 23.203], [3.685, 0.582, 17.294], [9.6, 9.724, 25.214], [7.848, 9.412, 23.396], [2.598, 1.668, 25.156], [9.49, 7.902, 21.485], [4.042, 9.124, 15.735], [4.351, 0.379, 24.781], [2.387, 9.353, 19.927], [9.719, 9.115, 19.9], [2.599, 6.918, 25.158], [0.849, 9.411, 23.393], [0.852, 6.891, 23.202], [2.49, 8.11, 21.518], [0.849, 4.162, 23.39], [6.099, 3.045, 23.683], [7.85, 0.377, 24.782], [2.597, 4.476, 25.21], [7.847, 6.892, 23.203], [3.761, 2.865, 20.361], [4.348, 1.64, 23.199], [7.849, 5.628, 24.782], [0.851, 1.64, 23.198], [9.599, 3.044, 23.683], [9.419, 8.684, 16.114], [6.1, 4.473, 25.212], [6.426, 8.349, 21.492], [4.349, 5.628, 24.784], [7.85, 1.64, 23.199], [8.205, 4.552, 18.321], [0.85, 5.627, 24.781], [9.6, 6.915, 25.156], [1.244, 6.531, 21.124], [4.349, 4.162, 23.395], [2.64, 5.242, 21.705], [9.599, 8.294, 23.687], [7.174, 4.901, 11.234], [4.352, 9.414, 23.392], [9.599, 1.664, 25.152], [0.726, 10.427, 19.491], [2.6, 8.294, 23.686], [4.395, 4.627, 21.063], [0.85, 0.379, 24.779], [6.139, 5.429, 21.577], [4.494, 1.261, 21.127], [6.461, 0.559, 20.547], [6.098, 9.722, 25.217], [5.538, 2.458, 16.432], [9.6, 4.474, 25.21], [0.859, 7.922, 19.604], [7.528, 9.515, 16.74], [9.654, 2.826, 21.62], [6.14, 9.267, 19.762], [6.1, 1.662, 25.15], [7.85, 4.162, 23.393], [6.096, 6.913, 25.158], [4.387, 6.189, 14.49], [4.057, 9.628, 17.177], [1.25, 8.655, 14.966], [6.812, 4.941, 12.753], [2.954, 5.483, 12.546], [6.812, 8.112, 15.618], [5.56, 9.427, 17.684], [2.169, 4.012, 17.773], [3.145, 8.777, 18.066], [2.456, 0.62, 21.228], [6.205, 7.17, 19.237], [3.892, 9.035, 12.311], [4.993, 6.372, 17.175], [7.837, 2.533, 15.54], [0.932, 4.024, 18.658], [10.02, 10.558, 14.753], [10.288, 9.022, 14.924], [7.475, 1.019, 17.46], [3.252, 8.114, 14.112], [10.144, 4.137, 17.821], [5.303, 6.047, 18.639], [4.039, 5.951, 19.499], [0.932, 5.179, 19.654], [6.752, 1.606, 16.239], [3.212, 2.61, 16.489], [2.184, 5.683, 9.95]]}, "notes_on_the_results": {"note": "This is one small cell. Its step scatters from cell to cell by 0.6 to 1.2 V, depending on the layer, so only the mean of many is a prediction. A state's shares are as the DFT code divides it among the atoms, and another division would give other shares. In 26 of the 114 cells in the mean, cutting 3 bonds or fewer would part the two films. The other 88 have a mean shift of −0.44 ± 0.13 V."}, "run_times": ["melt and quench of 2 cells with the learned potential PET-MAD, 64 runs (170 atoms): 2,610 to 5,539 s each on 4 vCPUs (AMD EPYC, Intel Xeon).", "r²SCAN relaxation, 128 runs (170 atoms): 126 to 662 s each on 16 vCPUs (AMD EPYC, Intel Xeon).", "HSE06 single point, 3 runs (170 atoms): 481 to 887 s each on 16 vCPUs (AMD EPYC, Intel Xeon)."]}